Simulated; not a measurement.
{"material": "Sc on ZnO(0001)", "family": "contacts to zinc oxide and gallium oxide", "design": {"semiconductor": "ZnO", "face": "(0001)", "contact": "Sc"}, "method": "Our DFT code. The contact is strained by up to 7% to fit the semiconductor's face, in up to eight orientations. For each, the learned potential PET-MAD searches where the two crystals end and how their outer atoms lie. Cells are ranked by its interface energy plus its energy for straining 1 nm of the contact. The lowest four, of those within 0.4 J/m² of the lowest, are relaxed in r²SCAN with PAW at 480 eV. Each alternates semiconductor and contact, with no vacuum and two interfaces, which are searched separately. Unless the face is polar, its barrier is the mean of the two. The electrostatic potential in the semiconductor's middle places the bulk's HSE06 band edges against r²SCAN's Fermi level, and the result is the mean over the cells. A cell's k-mesh is shifted to leave out the zone's centre and its other high-symmetry points, so that r²SCAN's narrow gap holds the Fermi level back less. VASP supplied the edges' small steps from the k-mesh to the true extrema, and the valence edge's rise by spin–orbit coupling.", "check_against_measurements": {"summary": "This method failed its comparison with measurements on such contacts. Against published electron barriers of 28 contacts on ZnO and β-Ga₂O₃, it was 0.57 eV off (root mean square), and 0.28 eV too low on average. The difference between two contacts was 0.75 eV off, which is worse than the 0.25 eV of predicting none, as it makes barriers vary with the metal far more than measured ones do. Compounds and interface energies are unchecked. That comparison came before the search was made to favour stoichiometric faces, and a rerun of most of its cases was still worse than predicting none. The calculated gaps of ZnO and β-Ga₂O₃ are only 2.50 and 4.19 eV, against a measured 3.35 (as quoted in Allen's thesis, University of Canterbury, 2008) and 4.88 (as quoted by Mock et al., Physical Review B 96, 245205, 2017), so hole barriers are probably too low. So these values are this method's, and aren't known to be a real contact's.", "properties": {}}, "no_result": "1 of its 1 cells gave no result, as their electrons didn't reach self-consistency, their distances or energies were impossible, or their runs were lost.", "run_times": ["structure search with the learned potential PET-MAD, 2 runs (82 to 171 atoms): 355 to 718 s each on 16 vCPUs (AMD EPYC, Intel Xeon).", "r²SCAN relaxation in our DFT code (82 atoms): 245 s on 16 vCPUs (Intel Xeon).", "r²SCAN single point in our DFT code (82 atoms): 288 s on 16 vCPUs (AMD EPYC)."]}